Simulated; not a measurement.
{"formula": "Ni3Pt", "space_group": "Pmmn", "property": "electric field gradients and quadrupole couplings", "method": {"name": "r²SCAN", "program": "dft", "known_error": "In our tests on 74 crystals, none a known magnet or with a U, 83 quadrupole couplings lay typically 10% from the measured ones, but small ones can be far off, and in four salts with nearly degenerate d orbitals Fe's Mössbauer splittings were mostly 1.6 to 3 times too large."}, "notes": ["Spin–orbit coupling is left out, which can move the gradients at and beside Pt. In our tests it moved some heavy elements' by next to nothing, and Bi's in Bi₂Se₃ by over half.", "The gradients are those of the magnetic state, whose order, uneven filling of the orbitals or slight distortion can give a site a gradient or an asymmetry that the structure's symmetry forbids.", "The remaining notes are on the crystal's structure and ground state.", "r²SCAN can give a metal moments that are too large, or that the real one lacks, and can choose the wrong order."], "caution": "Some of these results are doubtful; see the notes after them.", "structure": {"origin_choice": 2, "cell": {"a": 4.186, "b": 5.132, "c": 4.428}, "sites": [["Ni", "2a", 0.25, 0.25, 0.1832], ["Ni", "4e", 0.25, 0.0003, 0.6683], ["Pt", "2b", 0.25, 0.75, 0.1645]], "relaxed_in": "r²SCAN", "starting_structure": "a calculated one from the Alexandria database"}, "values": {"sites": null}, "ground_state": {"method": "r²SCAN", "program": "dft", "energy_above_hull_meV_per_atom": 39, "magnetic_order": "ferromagnetic"}, "notes_on_the_results": {"notes": ["The gradients are for atoms at rest. Vzz is the tensor's principal value of largest size, in 10²¹ V/m², and η its asymmetry. A site's number counts its element's sites in the structure's order. None is given as a value, since a gradient at Pt didn't settle.", "The gradient at Pt didn't settle, since its Vzz of about +0.38 changes by 0.15 on a coarser mesh of k-points.", "Vzz at other sites: Ni1 −0.86, Ni2 +1.24 (with η = 0.89, so of unsure sign).", "At another element's site that isn't called unsure, a coarser mesh of k-points may change the gradient by up to a quarter, or by 0.04 × 10²¹ V/m² where it is small.", "The remaining notes are on the crystal's structure and ground state.", "The crystal lies 39 meV per atom above another structure of this formula, one from the Materials Project in space group Pm-3m."]}, "run_times": {"this_property": ["r²SCAN single point with electric field gradients, 2 runs (8 atoms, spin-polarised, 800 eV cutoff): 2.5 min (1,980 k-points) and 4.0 min (4,004 k-points) on 16 vCPUs (AMD EPYC)."]}}